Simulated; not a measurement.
{"formula": "La5Ge3P", "space_group": "P6_3/mcm", "property": "relaxed structure and formation energy", "method": {"name": "r²SCAN", "program": "dft", "known_error": "On alloys and other crystals with few anions or none in our tests, it missed measured formation enthalpies by 0.05 eV per atom and volumes by 1.5% on average. Its competing phases and elements may have used any of our builds. Put on one zero, their energies agreed within 0.13 meV per atom in nine of ten, but about one magnetic run in fifty ended in another state."}, "notes": ["A learned potential took the relaxation's first steps, and DFT finished it. No distortion of lower symmetry was looked for, except any that an order of spins or orbitals brings, so the crystal may be unstable against one.", "The hull is built from a list of measured and predicted phases of these elements, in the same method. Most of those were relaxed by a learned potential and then loosely by DFT, which in a few left the potential's cell as it was.", "A label such as La1 counts that element's sites, in the structure's order.", "The formation energy is relative to double hcp La, diamond Ge and black P (measured enthalpies usually start from red P or else from white P, which lies higher).", "Our list of phases has no other structure of this formula, so none was compared."], "caution": "Some of these results are doubtful; see the notes after them.", "structure": {"cell": {"a": 9.125, "c": 7.308}, "sites": [["La", "4d", "1/3", "2/3", 0], ["La", "6g", 0.2453, 0, 0.25], ["Ge", "6g", 0.5967, 0, 0.25], ["P", "2b", 0, 0, 0]], "relaxed_in": "r²SCAN", "before_relaxation": {"source": "a guess, made by putting other elements into another crystal's structure, and relaxing or resizing it with learned potentials", "space_group": "P6_3/mcm", "cell": {"a": 9.071, "c": 7.244}, "sites": [["La", "4d", "1/3", "2/3", 0], ["La", "6g", 0.2477, 0, 0.25], ["Ge", "6g", 0.5957, 0, 0.25], ["P", "2b", 0, 0, 0]]}}, "values": {"formation_energy_eV_per_atom": -1.071, "energy_above_hull_meV_per_atom": 91, "cohesive_energy_eV_per_atom": 4.92, "band_gap_eV": 0.0, "states_at_fermi_level_per_eV_per_atom": 0.05, "unenhanced_sommerfeld_coefficient_mJ_per_K2_per_mol_of_atoms": 0.13, "density_g_per_cm3": 5.95, "volume_Å3_per_atom": 29.28, "magnetic_order": "none", "dimensions_of_bonding": 3, "is_polar": false, "nearest_neighbours_Å": {"La–P": 2.89, "La–Ge": 3.21}, "neighbours": {"La1": "6 Ge at 3.32 Å and 8 La (2 at 3.65 and 6 at 3.96 Å)", "La2": "2 P at 2.89 Å (78° apart), 5 Ge (3 at 3.21 and 2 at 3.93 Å) and 6 La (2 at 3.88 and 4 at 3.96 Å)", "Ge": "9 La (3 at 3.21, 4 at 3.32 and 2 at 3.93 Å)", "P": "6 La at 2.89 Å [PLa₆ octahedron, angles 84 to 96°]"}, "lowest_mixture_of_other_formulas": [{"formula": "La4Ge3", "space_group": "I-43d", "share_of_atoms": 0.778, "formation_energy_eV_per_atom": -0.974, "structure_is_by_analogy": true}, {"formula": "LaP", "space_group": "Fm-3m", "share_of_atoms": 0.222, "formation_energy_eV_per_atom": -1.823, "structure_is_from": "the Materials Project"}], "energy_above_that_mixture_meV_per_atom": 91}, "notes_on_the_results": {"notes": ["The states at the Fermi level are averaged over about 0.1 eV. Its bands overlap so little that this average may be what gives it most of them, so they and the Sommerfeld coefficient are only rough.", "The relaxed crystal is itself among the listed phases, one built by analogy with a form of La₅Pb₃P.", "No lower state came from starting with parallel spins.", "Any gap is under 0.05 eV, as the valence and conduction bands touch or nearly do.", "Its bands, in r²SCAN, touch or overlap only slightly, and that functional can close a real gap."]}, "run_times": {"relaxation_and_ground_state": ["The learned potential PET-MAD, first guess at the structure, which DFT may not use (18 atoms): 11 s on 4 vCPUs (Intel Xeon).", "r²SCAN single point, 4 runs (18 atoms): from 16 s (80 k-points, light settings) to 42 s (36 k-points, spin-polarised) on 4 vCPUs (Intel Xeon), summing to 2.1 min.", "r²SCAN single point (18 atoms, 252 k-points): 21 s on 16 vCPUs (Intel Xeon).", "r²SCAN relaxation, 2 runs (18 atoms): 12 s (80 k-points, 4 steps) and 20 s (4×4×4 k-mesh, 5 steps) on 16 vCPUs (Intel Xeon).", "r²SCAN single point with band energies, 4 runs (18 atoms, 150 k-points): from 16 s (bands at 22 k-points) to 39 s (bands at 152 k-points) on 16 vCPUs (Intel Xeon), summing to 1.9 min.", "Together these used 54 vCPU-minutes."]}}